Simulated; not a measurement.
{"formula": "VFe", "space_group": "Pm-3m", "property": "shifts of the vibrations at Γ with pressure", "method": {"name": "harmonic modes at Γ, from force constants by displacements in r²SCAN, in cells with 2% less and more volume, with the shape and atoms relaxed, in the same magnetic order", "program": "The DFT code, with our own scripts for the modes and their slopes", "known_error": "In our only test on a metal, Sb, the slope was nearly twice the measured one, while in 14 insulators without moments, half of 62 measured slopes, all under 10 cm⁻¹ per GPa, were met within 0.4."}, "notes": ["A Grüneisen parameter is −d ln ν/d ln V, and a slope is that times the frequency over the bulk modulus, both at zero pressure and 0 K.", "In our tests on 20 non-magnetic metals in r²SCAN, 1.5 times the k-points along each axis changed the highest line's Grüneisen parameter by 3% or less in 18, and by 10 and 14% in the other two.", "In our tests, two codes' Grüneisen parameters differed by up to 0.15 for lines above 170 cm⁻¹, and mostly by up to 0.4 for those from 90 to 150, and none under 90 was compared.", "The k-points can move a metal's low modes far: in our tests a denser mesh raised one by half in one metal, and made a large imaginary one real in another.", "The remaining notes are on the crystal's structure and ground state.", "r²SCAN puts the magnetic metals Cr, Fe and Co too low in energy beside many of their compounds, so one that has been made can seem unstable, most of all where that element is among its competing phases.", "r²SCAN can give a metal moments that are too large, or that the real one lacks, and can choose the wrong order."], "caution": "Some of these results are doubtful; see the notes after them.", "values": {"highest_mode_slope_cm-1_per_GPa": 3.2, "highest_mode_gruneisen_parameter": 1.76, "least_gruneisen_parameter_of_modes_from_50_cm-1": 1.76, "modes": [{"frequency_cm-1": 201, "symmetry": "T1u", "allowed_in": "infrared", "gruneisen_parameter": 1.76, "slope_cm-1_per_GPa": 3.2, "kinetic_energy_and_motion": "V 52%, Fe 48%"}], "bulk_modulus_GPa": 111}, "measured": ["Measured: bulk modulus 176 GPa (ultrasonic pulse-echo)."], "structure": {"cell": {"a": 2.935}, "sites": [["V", "1a", 0, 0, 0], ["Fe", "1b", 0.5, 0.5, 0.5]], "relaxed_in": "r²SCAN", "starting_structure": "a measured one from the Crystallography Open Database"}, "ground_state": {"method": "r²SCAN", "program": "dft", "energy_above_hull_meV_per_atom": 55, "magnetic_order": "ferrimagnetic"}, "notes_on_the_results": {"notes": ["If it's really a metal, free electrons largely hide the infrared lines.", "A separate calculation of its harmonic spectrum, by frozen waves, found no imaginary mode at its own wavevectors.", "The remaining notes are on the crystal's structure and ground state.", "Learned potentials relaxed some other structures of this formula and put them higher, and DFT didn't calculate them, so one may still be lower."]}, "run_times": {"this_property": ["r²SCAN relaxation in a fixed cell, 3 runs (2 atoms, 8,788 k-points, spin-polarised, 1 step): 14 to 15 s each on 4 vCPUs (AMD EPYC), summing to 44 s.", "r²SCAN finite-difference Γ-point phonons with their ground state, 3 runs (2 atoms, 8,788 k-points, spin-polarised): 25 to 30 s each on 16 vCPUs (AMD EPYC), summing to 84 s.", "Together these used 25 vCPU-minutes."]}}